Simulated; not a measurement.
{"formula": "Cs2CrH5", "space_group": "P4/mmm", "property": "altermagnetism and spin splitting", "method": {"name": "r²SCAN", "program": "dft", "known_error": "Its classing of a given order agreed with a second analysis for all 137 antiferromagnets in our tests, so it is as sure as the calculated order and structure."}, "notes": ["The remaining notes are on the crystal's structure and ground state.", "r²SCAN can choose the wrong magnetic order, or give one to a crystal that really has none."], "caution": "The crystal's structure or ground state is in some doubt; see the notes after the results.", "structure": {"cell": {"a": 6.651, "c": 3.775}, "sites": [["Cs", "2e", 0, 0.5, 0.5], ["Cr", "1a", 0, 0, 0], ["H", "1b", 0, 0, 0.5], ["H", "4j", 0.185, 0.185, 0]], "relaxed_in": "r²SCAN", "starting_structure": "a calculated one, made by putting other elements into a structure from the Materials Project or the Crystallography Open Database and relaxing it with the learned potential PET-OMat"}, "values": {"is_altermagnet": false, "largest_spin_moment_within_a_sphere_μB": 2.23}, "ground_state": {"method": "r²SCAN", "program": "dft", "energy_above_hull_meV_per_atom": 10, "magnetic_order": "antiferromagnetic"}, "notes_on_the_results": {"notes": ["In the calculated order, spins are opposed in all of the Cr–Cr pairs at 3.78 Å. The real crystal's pattern can be another.", "It isn't an altermagnet, since a translation takes one spin's atoms to the other's, which makes the two spins' bands the same at every k-point. None of the orders that were searched is one.", "The remaining notes are on the crystal's structure and ground state.", "Without a U, the gap in r²SCAN of a compound with moments on an open d shell can be several times too narrow."]}}